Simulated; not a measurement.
{"formula": "LaAgSb2", "space_group": "P4/nmm", "property": "the elastic constants, and the bulk, shear and Young's moduli", "method": {"name": "small strains, starting from the crystal as relaxed in PBEsol", "program": "our DFT code", "run_in": "PBEsol", "as_run": ["Our DFT code strained the relaxed crystal, in PBEsol."], "in_general": "The cell is strained slightly along each independent direction, its atoms are relaxed, and the elastic constants are read from the stresses, in the ground state's own method and magnetic order. The moduli are Hill's means for a dense polycrystal at 0 K. They say how a perfect crystal gives at first, and nothing of when it yields or breaks. Our DFT code, VASP or ABINIT gives the forces and stresses, and our own scripts fit the constants to them. Outside our DFT code they also relax the atoms, and they correct VASP's stress for its cutoff."}, "notes": ["Our DFT code strained the relaxed crystal, in PBEsol."], "values": {"bulk_modulus_in_GPa": 71, "shear_modulus_in_GPa": 36, "Young's_modulus_in_GPa": 93}, "structure": {"origin_choice": 2, "cell": {"a": 4.379, "c": 10.65}, "sites": [["La", "2c", 0.25, 0.25, 0.2595], ["Ag", "2a", 0.75, 0.25, 0], ["Sb", "2b", 0.75, 0.25, 0.5], ["Sb", "2c", 0.25, 0.25, 0.8299]], "relaxed_in": "PBEsol", "starting_structure": "a calculated one from the Materials Project"}, "notes_on_the_results": {"notes": ["Elastic constants in GPa (atoms relaxed under strains of about 2%, x along a and y in the plane of a and b): C₁₁ = 124, C₁₂ = 57.4, C₁₃ = 49.9, C₃₃ = 86.4, C₄₄ = 37.2, C₆₆ = 54.2.", "A polycrystal, by Hill's mean: bulk modulus 70.6 GPa, shear modulus 36.2 GPa, Young's modulus 92.8 GPa, Poisson's ratio 0.28."]}, "run_times": {"this_calculation": ["Our DFT code, PBEsol relaxation in a fixed cell for the elastic constants, 4 runs (8 atoms, 1,792 k-points): from 28 s (3 steps) to 1.8 min (6 steps) on 16 vCPUs (AMD EPYC), summing to 4.0 min."]}}